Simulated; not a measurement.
{"formula": "LaNi6Sn6", "space_group": "Immm", "property": "relaxed structure and formation energy", "method": {"name": "r²SCAN", "program": "dft", "known_error": "On alloys and other crystals with few anions or none in our tests, it missed measured formation enthalpies by 0.05 eV per atom and volumes by 1.5% on average. Its competing phases and elements may have used any of our builds. Put on one zero, their energies agreed within 0.13 meV per atom in nine of ten, but about one magnetic run in fifty ended in another state."}, "notes": ["A learned potential took the relaxation's first steps, and DFT finished it. No distortion of lower symmetry was looked for, except any that an order of spins or orbitals brings, so the crystal may be unstable against one.", "The values with spin–orbit coupling rest on a further run, with no atom moved. All the others leave it out.", "The hull is built from a list of measured and predicted phases of these elements, in the same method. Most of those were relaxed by a learned potential and then loosely by DFT, which in a few left the potential's cell as it was.", "In our tests the cohesive energies of 22 transition metals missed by 0.4 eV per atom on average, and a compound carries its elements' errors in proportion.", "The states at the Fermi level are averaged over about 0.1 eV.", "A label such as Ni1 counts that element's sites, in the structure's order.", "The formation energy is relative to double hcp La, ferromagnetic fcc Ni and grey Sn.", "Our list of phases has no other structure of this formula, so none was compared.", "r²SCAN puts grey tin, the reference for Sn, about 0.1 eV per atom too far below white tin, the metal (against the real difference in Mehl et al., arXiv:2010.07168). So a metal's formation energy can be about 0.1 eV too high for each Sn atom, as our fit to measured intermetallics also finds, with a wide scatter. That changes its energy above the hull only where elemental Sn is a competing phase."], "structure": {"cell": {"a": 5.465, "b": 8.673, "c": 9.385}, "sites": [["La", "2a", 0, 0, 0], ["Ni", "4h", 0, 0.2502, 0.5], ["Ni", "8k", 0.25, 0.25, 0.25], ["Sn", "4g", 0, 0.3401, 0], ["Sn", "4i", 0, 0, 0.339], ["Sn", "4j", 0.5, 0, 0.1734]], "relaxed_in": "r²SCAN", "before_relaxation": {"source": "a calculated one from the Alexandria database", "space_group": "Immm", "cell": {"a": 5.5, "b": 8.762, "c": 9.483}, "sites": [["La", "2a", 0, 0, 0], ["Ni", "4h", 0, 0.2512, 0.5], ["Ni", "8k", 0.25, 0.25, 0.25], ["Sn", "4g", 0, 0.3399, 0], ["Sn", "4i", 0, 0, 0.3388], ["Sn", "4j", 0.5, 0, 0.1733]]}}, "values": {"formation_energy_eV_per_atom": -0.233, "energy_above_hull_meV_per_atom": 137, "cohesive_energy_eV_per_atom": 4.19, "band_gap_eV": 0.0, "states_at_fermi_level_per_eV_per_atom": 0.47, "unenhanced_sommerfeld_coefficient_mJ_per_K2_per_mol_of_atoms": 1.12, "density_g_per_cm3": 8.98, "volume_Å3_per_atom": 17.11, "magnetic_order": "none", "formation_energy_with_spin_orbit_eV_per_atom": -0.231, "band_gap_with_spin_orbit_eV": 0.0, "states_at_fermi_level_with_spin_orbit_per_eV_per_atom": 0.47, "dimensions_of_bonding": 3, "is_polar": false, "nearest_neighbours_Å": {"Ni–Sn": 2.64, "Sn–Sn": 2.77, "La–Sn": 2.95}, "neighbours": {"La": "8 Sn (2 at 2.95 and 6 at 3.18 Å) and 12 Ni (8 at 3.47 and 4 at 3.49 Å)", "Ni1": "6 Sn (2 at 2.64, 2 at 2.71 and 2 at 2.84 Å), 4 Ni at 2.72 Å and 2 La at 3.49 Å", "Ni2": "6 Sn (2 at 2.66, 2 at 2.70 and 2 at 2.83 Å), 4 Ni (2 at 2.72 and 2 at 2.73 Å) and 2 La at 3.47 Å", "Sn1": "7 Sn (1 at 2.77, 2 at 3.36 and 4 at 3.42 Å), 6 Ni (4 at 2.83 and 2 at 2.84 Å) and 1 La at 2.95 Å", "Sn2": "6 Ni (2 at 2.64 and 4 at 2.70 Å), 7 Sn (1 at 3.02, 2 at 3.14 and 4 at 3.42 Å) and 1 La at 3.18 Å", "Sn3": "6 Ni (4 at 2.66 and 2 at 2.71 Å), 5 Sn (2 at 3.14, 1 at 3.26 and 2 at 3.36 Å) and 2 La at 3.18 Å"}, "lowest_mixture_of_other_formulas": [{"formula": "Ni6Sn5", "space_group": "C2/c", "share_of_atoms": 0.564, "formation_energy_eV_per_atom": -0.226, "structure_is_from": "our own calculations"}, {"formula": "LaNiSn2", "space_group": "Cmcm", "share_of_atoms": 0.308, "formation_energy_eV_per_atom": -0.698, "structure_is_from": "the Materials Project"}, {"formula": "Ni3Sn2", "space_group": "Pnma", "share_of_atoms": 0.128, "formation_energy_eV_per_atom": -0.215, "structure_is_from": "the Materials Project"}], "energy_above_that_mixture_meV_per_atom": 137}, "notes_on_the_results": {"notes": ["No lower state came from starting with parallel or opposed spins."]}, "run_times": {"relaxation_and_ground_state": ["The learned potential PET-OMat, first guess at the structure, which DFT may not use (13 atoms): 10 s on 4 vCPUs (AMD EPYC).", "r²SCAN single point, 6 runs (13 atoms): from 26 s (160 k-points, light settings) to 54 s (160 k-points, spin-polarised, light settings) on 4 vCPUs (Intel Xeon), summing to 4.5 min.", "r²SCAN single point, 5 runs: from 14 s (13 atoms, 500 k-points) to 32 s (26 atoms, 80 k-points, spin-polarised, light settings) on 16 vCPUs (Intel Xeon), summing to 2.0 min.", "r²SCAN relaxation (13 atoms, 180 k-points, 5 steps): 12 s on 16 vCPUs (Intel Xeon).", "r²SCAN single point with band energies (13 atoms, 256 k-points, bands at 182 k-points): 46 s on 16 vCPUs (Intel Xeon).", "r²SCAN single point with density of states (13 atoms, 108 k-points, 864-point k-mesh for the density of states): 12 s on 16 vCPUs (Intel Xeon).", "r²SCAN+SOC single point with density of states (13 atoms, 108 k-points, 864-point k-mesh for the density of states): 69 s on 16 vCPUs (Intel Xeon).", "Together these used 88 vCPU-minutes."]}}